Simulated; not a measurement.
{"formula": "Bi6ZrO8(PO4)2", "space_group": "C2", "property": "dielectric response", "method": {"name": "r²SCAN perturbation theory, at 0 K", "program": "dft", "known_error": "In our tests of r²SCAN on salts of Pb or Bi, without spin–orbit coupling, the static permittivity was typically 17% from the measured one and up to 68% (12 crystals), and no electronic permittivity under 10 was compared with a measurement."}, "notes": ["r²SCAN can greatly overstate the polar distortion of a salt of Pb or Bi, and the frequencies and the static permittivity may then be well off.", "The indices and the reflectance, at normal incidence, hold well below the gap and above the vibrations, and the polarisability is by Clausius and Mossotti's relation. A single permittivity is a mean over directions, and the single index and the reflectance follow from the mean electronic permittivity. The principal indices are listed lowest first, and the birefringence is their spread.", "Tensors have x along a and y in the plane of a and b, and a Born tensor is that of the atom at its site's listed position, with a row for each direction of the field. An element's sites are numbered in the structure's order.", "The listed frequencies are harmonic, at Γ and transverse, with each degenerate set given once. Stability away from Γ wasn't calculated.", "The static permittivity is for a cell that keeps its shape, so it leaves out any part from a piezoelectric strain.", "The remaining notes are on the crystal's structure and ground state.", "With spin–orbit coupling a gap in r²SCAN is usually too narrow, so it needn't be nearer the real one than the gap without."], "structure": {"cell": {"a": 15.544, "b": 5.476, "c": 11.421, "beta": 132.69}, "sites": [["Bi", "4c", 0.0088, 0, 0.35], ["Bi", "4c", 0.1649, 0.4969, 0.6778], ["Bi", "4c", 0.1795, 0.5591, 0.0169], ["Zr", "2a", 0, 0.9924, 0], ["P", "4c", 0.1341, 0.4889, 0.2798], ["O", "2b", 0, 0.2511, 0.5], ["O", "2b", 0, 0.7656, 0.5], ["O", "4c", 0.0508, 0.7039, 0.1678], ["O", "4c", 0.0708, 0.2521, 0.175], ["O", "4c", 0.1402, 0.474, 0.4174], ["O", "4c", 0.1463, 0.7383, 0.8187], ["O", "4c", 0.1473, 0.232, 0.8144], ["O", "4c", 0.153, 0.9319, 0.0577], ["O", "4c", 0.2501, 0.5139, 0.3198]], "relaxed_in": "r²SCAN", "starting_structure": "a guess, made by putting other elements into another crystal's structure, and relaxing or resizing it with learned potentials"}, "values": {"static_permittivity": 37.3, "electronic_permittivity": 4.68, "ionic_permittivity": 32.6, "refractive_index": 2.16, "principal_refractive_indices": [2.091, 2.181, 2.214], "birefringence": 0.123, "reflectance_below_the_gap": 0.135, "electronic_polarisability_Å3_per_formula_unit": 47.0, "static_permittivity_tensor": [[20.6, 0, 5.6], [0, 41.1, 0], [5.6, 0, 50.0]], "electronic_permittivity_tensor": [[4.38, 0, 0.07], [0, 4.76, 0], [0.07, 0, 4.89]], "born_charges_e": [{"site": "Bi1", "mean": 4.15, "tensor": [[3.24, -0.04, 0.06], [0, 4.47, 0.04], [-0.26, 0.08, 4.76]]}, {"site": "Bi2", "mean": 4.52, "tensor": [[3.41, -0.33, 0.41], [-0.38, 4.5, -0.22], [0.23, -0.05, 5.64]]}, {"site": "Bi3", "mean": 4.22, "tensor": [[3.69, -0.64, -0.31], [-0.33, 4.4, -0.01], [-0.01, 0.14, 4.56]]}, {"site": "Zr", "mean": 5.73, "tensor": [[6.98, 0, 0.23], [0, 5.47, 0], [0.74, 0, 4.74]]}, {"site": "P", "mean": 4.19, "tensor": [[4.89, -0.15, -0.05], [0.13, 4.01, 0.01], [-0.01, -0.07, 3.68]]}, {"site": "O1", "mean": -2.66, "tensor": [[-1.8, 0, -0.22], [0, -2.82, 0], [0.03, 0, -3.36]]}, {"site": "O2", "mean": -2.75, "tensor": [[-1.85, 0, 0.1], [0, -3.02, 0], [0.32, 0, -3.37]]}, {"site": "O3", "mean": -2.37, "tensor": [[-2.14, 0.18, -0.18], [0.23, -2.65, 1.1], [-0.24, 0.85, -2.32]]}, {"site": "O4", "mean": -2.45, "tensor": [[-1.78, -0.05, 0.19], [-0.03, -3.2, -1.47], [0.14, -1.15, -2.37]]}, {"site": "O5", "mean": -2.09, "tensor": [[-2.32, -0.11, 0.95], [-0.14, -1.61, 0.01], [1.02, 0.04, -2.34]]}, {"site": "O6", "mean": -2.62, "tensor": [[-1.91, 0.04, 0.48], [0.5, -2.81, 0.09], [0.44, 0.55, -3.14]]}, {"site": "O7", "mean": -2.53, "tensor": [[-1.99, -0.13, -0.43], [-0.52, -2.66, -0.23], [-0.64, 0.03, -2.92]]}, {"site": "O8", "mean": -2.88, "tensor": [[-3.62, 0.94, -0.93], [0.63, -2.49, -0.37], [-0.93, -0.36, -2.53]]}, {"site": "O9", "mean": -2.3, "tensor": [[-3.12, -0.14, -0.25], [-0.34, -1.78, 0.08], [-0.27, 0.05, -2.02]]}], "infrared_active_frequencies_cm-1": [40, 48, 59, 61, 71, 72, 72, 81, 83, 85, 87, 96, 102, 105, 111, 116, 119, 130, 132, 136, 141, 148, 155, 168, 171, 172, 204, 211, 228, 237, 249, 257, 265, 277, 279, 289, 289, 304, 334, 354, 364, 375, 382, 394, 396, 408, 415, 426, 439, 457, 464, 476, 510, 520, 525, 530, 552, 553, 563, 564, 580, 584, 603, 656, 890, 892, 947, 973, 983, 1024, 1112, 1117], "permittivity_that_each_adds": [6.75, 1.8, 0.91, 2.61, 0.04, 3.16, 0.1, 0.23, 0.94, 1.11, 0.18, 0.68, 3.05, 0.14, 2.28, 0.01, 0.14, 0.63, 0.14, 0.05, 0.02, 0.04, 0.02, 0.03, 0.07, 0.0, 0.02, 0.73, 0.25, 0.74, 0.71, 0.6, 0.42, 0.0, 0.03, 0.3, 0.01, 1.11, 0.23, 0.46, 0.17, 0.0, 0.03, 0.04, 0.01, 0.0, 0.1, 0.06, 0.45, 0.02, 0.39, 0.0, 0.0, 0.01, 0.01, 0.03, 0.01, 0.0, 0.01, 0.03, 0.0, 0.01, 0.01, 0.02, 0.17, 0.01, 0.07, 0.0, 0.07, 0.0, 0.0, 0.11], "other_optical_frequencies_cm-1": [], "highest_polar_longitudinal_frequency_cm-1": 1164}, "ground_state": {"method": "r²SCAN", "program": "dft", "energy_above_hull_meV_per_atom": 0, "magnetic_order": "none"}, "notes_on_the_results": {"notes": ["Of the 32.6 that the ions add to the mean permittivity, 6.75 comes from the vibration at 40 cm⁻¹ (kinetic energy 53% Bi, 25% O and 12% Zr), 3.16 from that at 72 cm⁻¹ (67% Bi and 18% O) and 3.05 from that at 102 cm⁻¹ (72% O, 17% Bi and 11% P). The polar vibrations' mean frequency, weighted by what each adds and taken over inverse squares, is 65 cm⁻¹.", "The lowest optical vibration's kinetic energy is 53% Bi, 25% O and 12% Zr, and the highest one's 57% O and 43% P.", "The remaining notes are on the crystal's structure and ground state.", "Without spin–orbit coupling, a wide gap in r²SCAN of an oxide of Bi is typically within about 10% of the measured edge of absorption."]}, "run_times": {"this_property": ["r²SCAN DFPT Γ-point phonons, permittivity and Born charges with their ground state (25 atoms, 24 k-points, further k-points of its own for the field's response): 2.2 min on 16 vCPUs (Intel Xeon).", "r²SCAN DFPT Γ-point phonons with their ground state (25 atoms, 108 k-points): 4.9 min on 16 vCPUs (Intel Xeon).", "Together these used 1.9 vCPU-hours."]}}